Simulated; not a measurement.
{"formula": "Y4Si2O7S3", "space_group": "I4_1/amd", "property": "point defect", "of": {"defect": "Y vacancy", "site": ["Y", "16h", 0, 0.0136, 0.3409]}, "method": {"name": "HSE06 supercell at one k-point, with the atoms held where r²SCAN left them after a search in PBEsol, and corrected for its size", "program": "VASP 6.6.1, with our DFT code for the band gap and the permittivities, and pydefect 0.10.1 for the correction", "known_error": "This sort of defect wasn't checked systematically, but donors' levels deeper than 0.1 eV were 0.3 eV from measured ones on average, and anion vacancies' 0.5 eV; it binds localised holes less deeply than our study in r²SCAN, by up to 2 eV in the widest gaps."}, "notes": ["At a charge of −1 or above, the vacancy's holes can bond the anions around it in many ways. So further starting structures brought those anions together, or moved one towards the empty site. The most promising new structures, if any, were also relaxed in r²SCAN, and count where it finds them clearly lower. A still lower one isn't ruled out.", "Only the nearest neighbours are listed, so longer bonds may be left out.", "The remaining notes are on the crystal's structure and ground state.", "The gap in r²SCAN is typically 20 to 30% too narrow, by our tests."], "caution": "Some of these results are doubtful; see the notes after them.", "structure": {"origin_choice": 2, "cell": {"a": 11.674, "c": 13.638}, "sites": [["Y", "16g", 0.1718, 0.4218, 0.875], ["Y", "16h", 0, 0.0136, 0.3409], ["Si", "16h", 0, 0.1249, 0.0961], ["O", "8e", 0, 0.25, 0.1482], ["O", "16h", 0, 0.0178, 0.1738], ["O", "32i", 0.1224, 0.1089, 0.0415], ["S", "4a", 0, 0.75, 0.125], ["S", "4b", 0, 0.25, 0.375], ["S", "16f", 0.3535, 0, 0]], "relaxed_in": "r²SCAN", "starting_structure": "a measured one from the Crystallography Open Database"}, "values": {"host_band_gap_eV": 3.53, "stable_charges": null, "transition_levels": [{"charges": "+1/-3", "above_valence_band_eV": null, "below_conduction_band_eV": null}]}, "ground_state": {"method": "r²SCAN", "program": "our DFT code", "energy_above_hull_meV_per_atom": 0, "magnetic_order": "none"}, "notes_on_the_results": {"notes": ["Charges from +3 to −3 were calculated, in a supercell of 64 atoms whose images lie 10.7 Å apart. There, at one mean-value k-point, away from Γ, VASP relaxed 43 defect structures with PBEsol, and then, with r²SCAN, the best at each charge that the defect held. A relaxation stops, often at its first step in the second functional, once it is predicted to gain under 4 meV more in the first or 8 meV in the second, and that gain is counted. One that runs out of steps may have up to 50 meV left. The size correction (after Kumagai and Oba) uses a static permittivity of 16.4 to 19.5 by axis. Of two sites it is on the one that is lowest at a charge of −3, by 1.31 eV in PBEsol. Its other charges were started only there, and on another site its levels may differ.", "VASP then ran HSE06 on four of the defect's structures and on the perfect cell, with the atoms held. Those are the states that were stable in r²SCAN or might become so, and the hybrid hasn't tested any other charge. The valence-band top is the perfect cell's highest level, moved by r²SCAN's step from its k-point to the true top, and the gap of 3.5 eV is HSE06's by our DFT code.", "As the Fermi level rises through the gap, the defect's charge seems to go from +1 to −3. (+1/−3) isn't settled: at a charge of 0, its hole might trap itself in so polar a crystal, and no distortion that would trap it was calculated. The charge of +1 may not be stable at all, since the state at a charge of 0 may lie lower.", "Counting from the valence-band top, the study from r²SCAN's energies, in the same gap, has (+1/−2) unsettled at 0.73 eV; (−2/−3) at 1.14 eV. That study's energy at a charge of −2 isn't plain r²SCAN's, whose self-interaction tends to spread a carrier. The trapped hole's energy is taken from its orbital, as calculated in the same structure without that carrier.", "At a charge of −3, its 3 nearest O (at first 2.28 to 2.43 Å away) move by 0.2 to 0.4 Å outwards, and its 2 nearest S (at first 2.77 Å away) move about 0.15 Å outwards. At a charge of +1, one S atom nearby moves 2.3 Å, into the empty site, and then has 2 S at 2.08 Å.", "With self-interaction taken out, the study in r²SCAN traps a hole 1.14 eV from the valence-band top, at a charge of −2. Methods can differ by half an eV or more on such a carrier, even on one structure.", "These further numbers aren't settled. By HSE06's own states, at +1, −1, −2 and −3, (+1/−3) lies 0.98 eV above the valence-band top.", "HSE06 often makes so wide a gap too narrow, by a few tenths of an eV or, in the widest, by over 2 eV, so levels may lie further from one edge or both than is given, and one just inside the true gap may be missed."]}, "run_times": {"this_property": ["Our DFT code, r²SCAN single point (64 atoms, 16 k-points): 24 s on 4 vCPUs (Intel Xeon 6975P-C).", "Our DFT code, HSE06 single point with band energies (64 atoms, 16 k-points, bands at 1 k-point): 4.5 min on 32 vCPUs (AMD EPYC).", "Our DFT code, r²SCAN single point with band energies (64 atoms, 3×3×3 k-mesh, bands at 4 k-points): 14 s on 16 vCPUs (AMD EPYC).", "Our DFT code, r²SCAN DFPT Γ-point phonons, permittivity and Born charges with their ground state (64 atoms, 16 k-points, further k-points of its own for the field's response): 3.7 min on 16 vCPUs (AMD EPYC).", "pydefect, finite-size charge corrections, 59 runs: 2 to 4 s each on 4 vCPUs, summing to 2.3 min.", "Its runs, timed or not, include those on the perfect crystal, and the semilocal search for the defect's structures."]}}